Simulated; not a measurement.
{"formula": "Fe2CrO4", "space_group": "P4_1", "property": "a calculation that gave no result", "of": {"calculation": "magnetocrystalline anisotropy", "settings": {"functional": "r2SCAN", "self-consistent": false}}, "method": {"name": "magnetocrystalline anisotropy, for the crystal as relaxed in r²SCAN+U (U = 2.5 eV on Fe and 1 eV on Cr)", "program": "dft"}, "notes": ["The remaining notes are on the crystal's structure and ground state.", "In our tests on oxides, the gap in r²SCAN with a U missed measured ones by 0.5 eV on average, and was about as often too wide as too narrow.", "r²SCAN+U can choose the wrong magnetic order, or give one to a crystal that really has none.", "With a U, an order of the d orbitals can distort a crystal far more than it really does."], "structure": {"cell": {"a": 5.94, "c": 8.389}, "sites": [["Fe", "4a", 0.0019, 0.242, 0], ["Fe", "4a", 0.2544, 0.2585, 0.3772], ["Cr", "4a", 0.247, 0.4999, 0.7529], ["O", "4a", 0.0079, 0.2697, 0.7482], ["O", "4a", 0.0179, 0.7423, 0.7586], ["O", "4a", 0.2563, 0.5196, 0.5143], ["O", "4a", 0.2673, 0.4894, 0.9889]], "relaxed_in": "r²SCAN+U (U = 2.5 eV on Fe and 1 eV on Cr)", "starting_structure": "a calculated one from the Open Quantum Materials Database"}, "ground_state": {"method": "r²SCAN+U", "program": "dft", "energy_above_hull_meV_per_atom": 4, "magnetic_order": "ferrimagnetic"}, "notes_on_the_results": {"notes": ["The anisotropy is not settled, since the spins' response to spin–orbit coupling comes out unstable. An unstable response may be the method's fault, or the calculated collinear order may be no minimum.", "The remaining notes are on the crystal's structure and ground state.", "The crystal's structure is within 0.1 Å of space group P4_122.", "The crystal's relaxation began in space group P4_122 with 28 atoms in the primitive cell, and didn't keep that symmetry."]}, "run_times": {"this_calculation": ["r²SCAN single point with force-theorem magnetic anisotropy, stopped by an error, 3 runs (28 atoms, 32 k-points, spin-polarised): 51 s to 1.8 min each on 16 vCPUs, summing to 4.2 min."]}}